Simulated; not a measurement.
{"formula": "CaMgIr", "space_group": "Pnma", "property": "electric field gradients and quadrupole couplings", "method": {"name": "r²SCAN", "program": "dft", "known_error": "These runs use's own PAW data, which differ from the ground state's."}, "notes": ["The gradients are for atoms at rest. Vzz is the tensor's principal value of largest size. A coupling is the size of eQVzz/h, for the isotope's tabulated quadrupole moment Q (Stone, IAEA, INDC(NDS)-0833, 2021).", "Spin–orbit coupling is left out, which can move the gradients at and beside Ir. In our tests it moved some heavy elements' by next to nothing, and Bi's in Bi₂Se₃ by over half."], "caution": "Some of these results are doubtful; see the notes after them.", "values": {"sites": {"Ca": {"Vzz_1e21_V_per_m2": 1.09, "asymmetry": 0.01, "isotope": "43Ca", "quadrupole_coupling_size_MHz": 1.07, "highest_NQR_line_MHz": 0.23}, "Mg": {"Vzz_1e21_V_per_m2": -0.61, "asymmetry": 0.18, "isotope": "25Mg", "quadrupole_coupling_size_MHz": 2.92, "highest_NQR_line_MHz": 0.869}, "Ir": {"Vzz_1e21_V_per_m2": -9.03, "asymmetry": 0.03, "Vzz_axis": "towards a neighbouring Mg", "isotope": "191Ir", "quadrupole_coupling_size_MHz": 178, "highest_NQR_line_MHz": 89.1}}}, "structure": {"cell": {"a": 7.177, "b": 4.171, "c": 8.297}, "sites": [["Ca", "4c", 0.0285, 0.25, 0.1729], ["Mg", "4c", 0.1387, 0.25, 0.5589], ["Ir", "4c", 0.2708, 0.25, 0.8699]], "relaxed_in": "r²SCAN", "starting_structure": "a calculated one from the Alexandria database"}, "ground_state": {"method": "r²SCAN", "program": "dft", "energy_above_hull_meV_per_atom": 63, "magnetic_order": "none"}, "notes_on_the_results": {"notes": ["Among the atoms of Ir, Vzz lies along 2 different directions.", "By Löwdin's projections in the DFT code, Ir's d orbitals hold 8.67 electrons, and dxy + dx²−y² − (dxz + dyz)/2 − dz² is −0.01, with z along the axis of Vzz. These counts move charge from anions to cations, so they compare only between sites with like neighbours, and to about 0.03 electron. A positive imbalance makes Vzz more positive, but uneven p orbitals, which aren't counted, often outweigh it.", "The gradient at Ir is less sure than the known error says.", "At Ca and Mg, a coarser mesh of k-points may change the gradient by up to a quarter, or by 0.04 × 10²¹ V/m² where it is small."]}, "run_times": {"this_property": ["r²SCAN single point with electric field gradients (12 atoms, 756 k-points): 1.8 min on 4 vCPUs (Intel Xeon).", "r²SCAN single point with electric field gradients on a coarser k-mesh as a check (12 atoms, 360 k-points): 52 s on 4 vCPUs (Intel Xeon).", "r²SCAN single point (12 atoms, 360 k-points): 10 s on 16 vCPUs (AMD EPYC).", "Together these used 13 vCPU-minutes."]}}